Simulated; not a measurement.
{"formula": "RbInBiH", "space_group": "R3m", "property": "relaxed structure and formation energy", "method": {"name": "r²SCAN+rVV10", "program": "our DFT code"}, "notes": ["A learned potential took the relaxation's first steps, and DFT finished it. No distortion of lower symmetry was looked for, except any that an order of spins or orbitals brings, so the crystal may be unstable against one.", "The hull is built from a list of measured and predicted phases of these elements, in the same method. Most of those were relaxed by a learned potential and then loosely by DFT, which in a few left the potential's cell as it was.", "Without spin–orbit coupling, which lowers free atoms of Tl, Pb, Bi and Po, the cohesive energy is too high.", "The formation energy leaves out zero-point energy, which matters with so much hydrogen.", "The formation energy is relative to bcc Rb, fcc In, rhombohedral Bi and H₂ molecules.", "Our list of phases has no other structure of this formula, so none was compared.", "Without spin–orbit coupling, the gap in r²SCAN+rVV10 of a compound of Pb, Bi or Po can be far wider than the real one, as it is in PbTe and Bi₂Te₃.", "With spin–orbit coupling a gap in r²SCAN+rVV10 is usually too narrow, so it needn't be nearer the real one than the gap without."], "caution": "Some of these results are doubtful; see the notes after them.", "structure": {"cell": {"a": 4.679, "c": 19.957}, "sites": [["Rb", "3a", 0, 0, 0], ["In", "3a", 0, 0, 0.4782], ["Bi", "3a", 0, 0, 0.1999], ["H", "3a", 0, 0, 0.3865]], "relaxed_in": "r²SCAN+rVV10", "before_relaxation": {"source": "a calculated one from the Alexandria database", "space_group": "R3m", "cell": {"a": 4.756, "c": 20.298}, "sites": [["Rb", "3a", 0, 0, 0], ["In", "3a", 0, 0, 0.4772], ["Bi", "3a", 0, 0, 0.1987], ["H", "3a", 0, 0, 0.3858]]}}, "values": {"formation_energy_eV_per_atom": -0.31, "energy_above_hull_meV_per_atom": 10, "cohesive_energy_eV_per_atom": 2.4, "band_gap_eV": 0.28, "gap_is_direct": true, "least_direct_gap_eV": 0.28, "density_g_per_cm3": 5.4, "volume_Å3_per_atom": 31.54, "magnetic_order": "none", "formation_energy_with_spin_orbit_eV_per_atom": -0.3, "band_gap_with_spin_orbit_eV": 0.0, "states_at_fermi_level_with_spin_orbit_per_eV_per_atom": 0.003, "dimensions_of_bonding": 3, "is_polar": true, "nearest_neighbours_Å": {"In–H": 1.83, "Rb–H": 2.9, "In–Bi": 2.92}, "neighbours": {"Rb": "3 H at 2.90 Å and 3 Bi at 3.79 Å [1 more Bi at 3.99 Å]", "In": "1 H at 1.83 Å and 3 Bi at 2.92 Å [InHBi₃ tetrahedron]", "Bi": "3 In at 2.92 Å and 3 Rb at 3.79 Å [1 more Rb at 3.99 Å]", "H": "1 In at 1.83 Å and 3 Rb at 2.90 Å [HInRb₃ tetrahedron]"}, "shortest_distances_of_other_pairs_Å": {"Rb–In": 3.96}, "lowest_mixture_of_other_formulas": [{"formula": "RbInBi", "space_group": "C2/m", "share_of_atoms": 0.75, "formation_energy_eV_per_atom": -0.426, "structure_is_by_analogy": true}, {"formula": "H2", "space_group": "I4/mmm", "share_of_atoms": 0.25, "formation_energy_eV_per_atom": -0.004, "structure_is_from": "the Materials Project"}], "energy_above_that_mixture_meV_per_atom": 10}, "notes_on_the_results": {"notes": ["The values with spin–orbit coupling rest on a further run, with no atom moved. All the others leave it out. In our tests on six compounds, our DFT code and VASP differed by 0.01 eV per atom on average in the coupling's effect on the formation energy. The states at the Fermi level that it has with the coupling are averaged over about 0.1 eV, and the mesh of k-points doesn't resolve so few.", "With a gap as narrow as this crystal's, r²SCAN+rVV10 can put the wrong valley lowest, as it does in Ge.", "The relaxed crystal is itself among the listed phases, one from Alexandria.", "No moments survive from a start with parallel spins.", "The band gap is direct, at the zone-boundary point k = (0, 0, 1.5). The valence bands are as high at Γ, to within 0.01 eV. Here k is in the reciprocal axes of the conventional cell.", "With spin–orbit coupling it has no gap, as the valence and conduction bands touch."], "on_the_method": {"known_error": "On compounds with a large volume per atom in our tests, it missed measured formation enthalpies by 0.06 eV per atom and volumes by 1.7% on average. Its competing phases and elements may have used any of our builds. Put on one zero, their energies agreed within 0.13 meV per atom in nine of ten, but about one magnetic run in fifty ended in another state."}}, "run_times": {"relaxation_and_ground_state": ["The learned potential PET-MAD, first guess at the structure, which DFT may not use (4 atoms): 7 s on 4 vCPUs (AMD EPYC).", "Our DFT code, r²SCAN+rVV10 single point, 5 runs (4 atoms): from 5 s (108 k-points, light settings) to 8 s (108 k-points, spin-polarised, light settings) on 4 vCPUs (Intel Xeon), summing to 33 s.", "Our DFT code, r²SCAN+rVV10 relaxation (4 atoms, 196 k-points, 6 steps): 14 s on 4 vCPUs (Intel Xeon).", "Our DFT code, r²SCAN+rVV10 single point with band energies, 2 runs (4 atoms, 196 k-points): 8 s (bands at 14 k-points) and 17 s (bands at 152 k-points) on 4 vCPUs (Intel Xeon).", "Our DFT code, r²SCAN+rVV10+SOC single point with band energies (4 atoms, 108 k-points, bands at 7 k-points): 8 s on 4 vCPUs (Intel Xeon).", "Our DFT code, r²SCAN+rVV10+SOC single point with density of states (4 atoms, 1,323 k-points): 39 s on 16 vCPUs (Intel Xeon).", "Together these used 16 vCPU-minutes."]}}